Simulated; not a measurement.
{"formula": "Tm2Ti2O7", "space_group": "Fd-3m", "property": "point defect", "of": {"defect": "N on O's site", "site": ["O", "48f", 0.4176, 0.125, 0.125]}, "method": {"name": "r²SCAN supercell at one k-point, searched from several starting structures in PBEsol, corrected for its size, and set against HSE06's band edges", "program": "VASP 6.6.1, with our DFT code for the band edges and the permittivity, and pydefect 0.10.1 for the correction", "known_error": "Twenty-four acceptors' levels were 0.26 eV from measured ones on average, and mostly too deep; formation energies were 0.5 eV off for Schottky and Frenkel pairs, nearly all in halides, and a like calculation of neutral oxygen vacancies was 0.8 eV off."}, "notes": ["Aligned by the mean electrostatic potential, HSE06's valence-band top lies 0.69 eV below r²SCAN's, and its conduction-band bottom 0.55 eV above r²SCAN's, whose gap is 3.17 eV with the supercell's settings. The 4f electrons of Tm are held in the core, so any band edge, level or trapping that they would bring is left out. Unless it is said below, a deep level stays put while those edges move, so its depth changes by that edge's shift.", "Only the nearest neighbours are listed, so longer bonds may be left out. In such a compound of Ti, HSE06's gap may be too wide as well as too narrow, and the levels' depths err with it. The edges' error also passes into the formation energies of charged states, and of those with a shallow or localised carrier.", "The remaining notes are on the crystal's structure and ground state.", "A real form can lie above another if it is made at high pressure or temperature. DFT can also misrank two forms, as r²SCAN puts rutile above anatase, and hcp Co above bcc.", "Tm is calculated as trivalent, with its 4f electrons held in the core, so their moment and levels are left out. Its PAW file is pslibrary's, regenerated with an added f projector that was set by agreement with VASP.", "Tm's empty 4f level may really lie below the conduction band, and narrow the gap.", "The gap in r²SCAN is usually too narrow, unless a real 4f level lies inside it."], "caution": "Some of these results are doubtful; see the notes after them.", "values": {"host_band_gap_eV": 4.41, "stable_charges": null, "transition_levels": [{"charges": "+3/+2", "above_valence_band_eV": 1.55, "below_conduction_band_eV": 2.86}, {"charges": "+2/+1", "above_valence_band_eV": null, "below_conduction_band_eV": null}, {"charges": "+1/-1", "above_valence_band_eV": null, "below_conduction_band_eV": null}], "formation_energy_with_fermi_level_at_valence_band_top_eV": {"+3": -3.75, "+2": -2.21, "+1": null, "0": 2.92, "-1": 4.46}, "formation_energy_with_fermi_level_in_mid_gap_eV": null, "growth_for_these_energies": {"favours_the_defect": "most", "chemical_potentials_from_elements_at_0_K_eV": {"N": -1.03, "O": -3.41}, "in_equilibrium_with": ["N₂ gas at 1000 K and 1 bar", "solid Tm₂TiO₅ from the Materials Project", "solid Tm₃Ti₄O₁₂ (structure by analogy)"]}, "unpaired_electrons": {"+3": 0, "+2": 1, "+1": 0, "-1": 0}}, "structure": {"origin_choice": 2, "cell": {"a": 9.996}, "sites": [["Tm", "16c", 0, 0, 0], ["Ti", "16d", 0.5, 0.5, 0.5], ["O", "8a", 0.125, 0.125, 0.125], ["O", "48f", 0.4176, 0.125, 0.125]], "relaxed_in": "r²SCAN", "starting_structure": "a calculated one from the Materials Project"}, "ground_state": {"method": "r²SCAN", "program": "our DFT code", "energy_above_hull_meV_per_atom": 16, "magnetic_order_without_4f_moments": "none"}, "notes_on_the_results": {"notes": ["Charges from +3 to −1 were calculated, in a supercell of 88 atoms whose images lie 10.0 Å apart. There, at one mean-value k-point, away from Γ, VASP relaxed 17 defect structures with PBEsol, and then, with r²SCAN, the best at each charge that the defect held. A relaxation stops, often at its first step in the second functional, once it is predicted to gain under 4 meV more in the first or 8 meV in the second, and that gain is counted. One that runs out of steps may have up to 50 meV left. The size correction (after Kumagai and Oba) uses a static permittivity of over 200. Of two sites it is on the one that is lowest at a charge of −1, by 0.54 eV in PBEsol. Its other charges were started only there, and on another site its levels may differ.", "At a charge of −1, it has 2 Ti at 1.87 Å and 2 Tm at 2.38 Å, where O had 2 Ti at 1.95 Å and 2 Tm at 2.43 Å. At a charge of +2, with one unpaired electron and 58% of the atoms' spin on one N, it has 1 O at 1.33 Å and 2 Ti at 2.03 to 2.09 Å, where O had 2 Ti at 1.95 Å and 2 Tm at 2.43 Å (of which 2 Tm are now 3.20 to 3.50 Å away), and lies 0.9 Å off the site, and one O atom has moved 1.3 Å towards the defect's site. At a charge of +3, it has 2 O at 1.43 Å, 1 Ti at 1.98 Å and 1 Tm at 2.36 Å, where O had 2 Ti at 1.95 Å and 2 Tm at 2.43 Å (of which 1 Tm is now 3.15 Å away and 1 Ti is now 3.21 Å away), and lies 1.2 Å off the site, and 2 O atoms have moved 1.0 to 1.2 Å towards the defect's site.", "At a charge of +1 it or the atoms near it can rearrange, but the best such structure that was found misses being stable by 0.38 eV where it comes nearest: it has 1 O at 1.42 Å and 2 Ti at 2.00 to 2.03 Å, where O had 2 Ti at 1.95 Å and 2 Tm at 2.43 Å (of which 2 Tm are now 3.71 to 3.80 Å away), and lies 1.4 Å off the site, and one O atom has moved 1.3 Å towards the defect's site.", "The closed shell at a charge of +1 came out unstable beside a stable open one, from whose structure it wasn't started. So a lower form or spin of it may have been missed, and its energy and levels aren't settled. That charge may be the lowest in mid-gap, so the energy there isn't settled.", "These numbers aren't settled, and are only for information. The charges that came out stable are +3, +2 and −1. With the Fermi level at the valence-band top, the formation energy came out at 0.40 eV at a charge of +1. Counted from the valence-band top, the runs put the level (+2/−1) at 2.22 eV. In mid-gap the formation energy came out at 2.20 eV.", "N₂ and O₂ are taken as no richer than at 1000 K and 1 bar, and all else is at 0 K. With the Fermi level less than 1.25 eV above the valence-band top its energy is below zero, so it would form until it had pushed the Fermi level back.", "The remaining notes are on the crystal's structure and ground state.", "The crystal lies 16 meV per atom above another structure of this formula, one from the Materials Project in space group P2_1."]}, "run_times": {"this_property": ["Our DFT code, r²SCAN single point (22 atoms, 4×4×4 k-mesh): 8 s on 4 vCPUs (AMD EPYC).", "Our DFT code, HSE06 single point with band energies (22 atoms, 3×3×3 k-mesh, bands at 1 k-point): 32 s on 16 vCPUs (AMD EPYC).", "Our DFT code, r²SCAN single point with band energies (22 atoms, 4×4×4 k-mesh, bands at 4 k-points): 5 s on 4 vCPUs (AMD EPYC).", "Our DFT code, r²SCAN DFPT Γ-point phonons, permittivity and Born charges with their ground state (22 atoms, 4×4×4 k-mesh, 6×6×6 k-mesh for the field's response in a reduced basis): 6.0 min on 16 vCPUs (AMD EPYC).", "pydefect, finite-size charge corrections, 19 runs: 2 to 3 s each on 4 vCPUs, summing to 39 s.", "Its runs, timed or not, include those on the perfect crystal, and any on an element, but not those behind its hull of competing phases."]}}